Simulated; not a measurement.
{"material": "amorphous As₂₇Ge₂₀Si₁₀Te₄₃", "family": "chalcogenide glasses", "design": {"Ge": 20, "As": 27, "Sb": 0, "Si": 10, "Ga": 0, "chalcogens": {"Te": 100}}, "nominal_atomic_percent": {"As": 27, "Ge": 20, "Si": 10, "Te": 43.0}, "method": "A learned potential (a NEP fitted to r²SCAN-D3) cooled 16 melts of about 400 atoms from 1400 K at 0.5 K/ps in LAMMPS. The melts were cooled under 0.1 GPa, which was then released. The densities and neighbours are the potential's, at 300 K, over the 16 that stayed amorphous. The mean coordination counts an atom's neighbours, which lie within 1.18 times the sum of the covalent radii. The neighbours are counted in the same way. The rest are means over small cells, which the potential quenched faster. r²SCAN-D3 in the DFT code relaxed the atoms without spin, in a cell whose volume the potential had set, and HSE06 was run on the result. A gap lies between a cell's highest filled and lowest empty levels at Γ. The gap without tail states leaves about four orbitals per hundred atoms out of each band. The formation energy is from the elements' crystals, with no correction. The quench is many orders of magnitude faster than any real melt's, and the glass has no hydrogen or pores, so a deposited film may be denser or lighter. This composition may crystallise or unmix when it is really melted. In tests r²SCAN-D3 lowered the potential's resting cells by 20 to 75 meV/atom, so the potential's structures are approximate.", "check_against_measurements": {"summary": "This method's density was compared with 44 bulk chalcogenide glasses. It was 5% low on average and 12% low at worst, and a change between any two was off by 4.4% (root mean square). Between like glasses of one series it did no better than keeping the volume of an atom constant. The error follows the composition, for a reason that is unchecked. Ge–As–Se glasses with at most 25% Ge and at least 60% Se were 6 to 10% too light and GeS₂ 12%, while selenides with 33 to 40% Ge were within 2%, glasses with Ga within about 3%, and tellurides 0 to 5% too light. The number density is the same quantity over the known mean mass, so it has the same errors. No deposited film was compared, and nor was any gap, formation energy or coordination number.", "properties": {"density": {"bar": "met", "least_change_taken_as_resolved": "13%"}, "number density": {"bar": "met", "least_change_taken_as_resolved": "13%"}}}, "density_g_per_cm3": {"mean": 4.891, "standard_error": 0.011}, "atoms_per_nm3": {"mean": 31.867, "standard_error": 0.07}, "mean_coordination": {"mean": 2.92, "standard_error": 0.003}, "formation_energy_ev_per_atom": {"mean": 0.07, "standard_error": 0.003}, "r2scan_gap_ev": {"mean": 0.414, "standard_error": 0.07}, "r2scan_gap_without_tail_states_ev": {"mean": 1.097, "standard_error": 0.024}, "hse06_gap_ev": {"mean": 0.597, "standard_error": 0.093}, "hse06_gap_without_tail_states_ev": {"mean": 1.426, "standard_error": 0.022}, "each_glass_density_g_per_cm3": [4.818, 4.905, 4.911, 4.911, 4.942, 4.895, 4.957, 4.871, 4.879, 4.848, 4.843, 4.892, 4.821, 4.899, 4.963, 4.904], "neighbours": {"As": {"As": {"number": 1.087, "distance_angstrom": 2.508}, "Ge": {"number": 0.66, "distance_angstrom": 2.508}, "Si": {"number": 0.646, "distance_angstrom": 2.401}, "Te": {"number": 0.648, "distance_angstrom": 2.669}}, "Ge": {"As": {"number": 0.891, "distance_angstrom": 2.508}, "Ge": {"number": 0.391, "distance_angstrom": 2.539}, "Si": {"number": 0.062, "distance_angstrom": 2.443}, "Te": {"number": 2.495, "distance_angstrom": 2.687}}, "Si": {"As": {"number": 1.745, "distance_angstrom": 2.401}, "Ge": {"number": 0.125, "distance_angstrom": 2.443}, "Si": {"number": 0.138, "distance_angstrom": 2.373}, "Te": {"number": 1.992, "distance_angstrom": 2.54}}, "Te": {"As": {"number": 0.407, "distance_angstrom": 2.669}, "Ge": {"number": 1.161, "distance_angstrom": 2.687}, "Si": {"number": 0.463, "distance_angstrom": 2.54}, "Te": {"number": 0.134, "distance_angstrom": 2.9}}}, "small_cells": {"asked": 6, "relaxed": 6, "with_hse06": 6, "whose_relaxation_ended_early": 0, "with_crystalline_order": 0}, "run_times": ["a learned potential's quench at 0.5 K/ps in LAMMPS, 4 melts to a run, 4 runs (400 atoms): 5,333 to 8,812 s each on 4 vCPUs (AMD EPYC, Intel Xeon).", "a learned potential's quench of 6 small cells in LAMMPS (81 atoms): 368 s on 4 vCPUs (AMD EPYC).", "r²SCAN-D3 relaxation, 6 runs (80 to 82 atoms): 186 to 405 s each on 16 vCPUs (AMD EPYC, Intel Xeon).", "r²SCAN-D3 single point, 6 runs (80 to 82 atoms): 10 to 37 s each on 16 vCPUs (AMD EPYC, Intel Xeon).", "HSE06 single point, 6 runs (80 to 82 atoms): 25 to 44 s each on 16 vCPUs (AMD EPYC)."]}